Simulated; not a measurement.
{"formula": "Sr2VWO6", "space_group": "C2/m", "property": "band gap", "method": {"name": "HSE06, without phonons or spin–orbit coupling", "program": "dft", "known_error": "In our tests on 44 magnetic insulators of 3d metals, HSE06 missed the measured gap, mostly an edge of absorption, by 0.7 eV on average, and was usually too wide."}, "notes": ["Those differ slightly, which adds to the error of any difference between the runs, and can by itself fail a check.", "Whether the gap is direct is judged in the zone of the magnetic cell, which is twice as large as the crystal's primitive cell and folds its bands.", "Spin–orbit coupling, which is left out, may change this gap.", "An atomic sphere holds only a third to three quarters of a 4d or 5d ion's spin.", "The remaining notes are on the crystal's structure and ground state.", "The crystal's structure is within 0.1 Å of space group I4/m.", "The gap in r²SCAN+U may be too narrow, but a U on Mo or W can also open a gap in a crystal that is really a metal.", "The magnetic orders were compared without spin–orbit coupling, which is strong on W, and can change which is lowest.", "r²SCAN+U can choose the wrong magnetic order, or give one to a crystal that really has none.", "With a U, an order of the d orbitals can distort a crystal far more than it really does."], "caution": "Some of these results are doubtful; see the notes after them.", "structure": {"cell": {"a": 7.858, "b": 7.977, "c": 5.552, "beta": 134.95}, "sites": [["Sr", "4g", 0, 0.2488, 0], ["V", "2c", 0, 0, 0.5], ["W", "2d", 0, 0.5, 0.5], ["O", "4h", 0, 0.2497, 0.5], ["O", "4i", 0.2186, 0, 0.998], ["O", "4i", 0.2885, 0, 0.5591]], "relaxed_in": "r²SCAN+U (U = 1 eV on V and 3 eV on W)", "starting_structure": "a calculated one from the Alexandria database"}, "values": {"band_gap_eV": 0.96, "gap_type": "indirect", "least_direct_gap_eV": 1.12, "band_gap_with_spin_orbit_eV": null, "sizes_of_the_largest_moments_within_atomic_spheres_μB": {"V": 1.51, "W": 0.35}}, "ground_state": {"method": "r²SCAN+U", "program": "dft", "energy_above_hull_meV_per_atom": 0, "band_gap_eV": 0.9, "band_gap_with_spin_orbit_eV": 0.91, "magnetic_order": "antiferromagnetic"}, "notes_on_the_results": {"notes": ["HSE06 was started in more than one way, since it can stay in whichever state of an open shell it begins with.", "The run that is given began from the ground state's own filling of the orbitals, with a U on the d or f orbitals in its semilocal first stage alone.", "It ends 9.9 meV per atom below the state that HSE06 reaches from r²SCAN+U's moments alone, on the same structure.", "HSE06 can hold up moments and open a false gap in a compound of a 4d or 5d metal that is really a metal, as many ruthenates and molybdates are.", "HSE06 with spin–orbit coupling isn't set up here for magnets. The change that the coupling makes in r²SCAN+U would leave a gap of 0.97 eV, but what it does to this partly filled shell there needn't hold in HSE06.", "The remaining notes are on the crystal's structure and ground state.", "The crystal's relaxation began in space group P2_1/c with 20 atoms in the primitive cell, and ended within 0.03 Å of the higher symmetry of space group C2/m.", "The lowest calculated mixture of competing phases rests on the fitted energy of W, with which that metal's compounds are usually off by 0.1 eV for each of its atoms, and seldom by over 0.3. Alloys and other metal-rich compounds of W are left out in r²SCAN+U, and one of them might lower the mixture."]}, "run_times": {"this_property": ["HSE06 single point with band energies (20 atoms, 36 k-points, bands at 11 k-points, spin-polarised): 1.7 min on 16 vCPUs (AMD EPYC).", "PBEsol+U single point, 2 runs (20 atoms, 12 k-points, spin-polarised): 10 to 11 s each on 4 vCPUs (AMD EPYC).", "PBEsol+U search for the lowest filling of the orbitals (20 atoms, 12 k-points, spin-polarised, light settings): 51 s on 4 vCPUs (AMD EPYC).", "HSE06 single point with band energies, 2 runs (20 atoms, 36 k-points, bands at 11 k-points, spin-polarised): 9.5 to 24 min each on 16 vCPUs.", "Together these used 9.3 vCPU-hours."]}}